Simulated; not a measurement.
{"formula": "NaAsSe2", "space_group": "Pbca", "property": "the band gap in LAK, TASK, mTASK or HLE17, semilocal stand-ins for a hybrid", "method": {"name": "a meta-GGA made for gaps, starting from the crystal as relaxed in r²SCAN+rVV10", "program": "VASP 6.6.1", "settings": {"functional": "HLE17"}, "run_in": "HLE17", "in_general": "Each meta-GGA is self-consistent on the ground state's structure and magnetic order, without spin–orbit coupling. Against measured gaps, our mean signed errors for s–p semiconductors and for insulators over 4.5 eV were: TASK +0.1 and −0.5 eV, mTASK +0.4 and +0.5, LAK −0.2 and −2.4, HLE17 −0.3 and −1.7, and r²SCAN −0.6 and −2.5. All were low for oxides with empty d shells, and TASK averaged −0.7 in oxides and fluorides. VASP gives the levels, and our own scripts find the band edges. Any check in GPAW calls Libxc through a wrapper of our own for LAK and HLE17, and makes some of its PAW files afresh.", "caveats": ["HLE17's authors scaled its exchange and correlation empirically, partly to match semiconductors' measured band gaps, and this crystal may have been among those used."]}, "values": {"band_gap_in_HLE17_in_eV": 1.42, "excess_of_the_least_direct_gap_over_the_band_gap_in_HLE17_in_eV": 0}, "structure": {"cell": {"a": 5.81, "b": 24.042, "c": 11.817}, "sites": [["Na", "8c", 0.2171, 0.2509, 0.1239], ["Na", "8c", 0.2384, 0.4985, 0.6248], ["As", "8c", 0.2083, 0.6089, 0.8548], ["As", "8c", 0.242, 0.142, 0.3547], ["Se", "8c", 0.1643, 0.1253, 0.1518], ["Se", "8c", 0.2168, 0.238, 0.3737], ["Se", "8c", 0.2147, 0.1249, 0.6517], ["Se", "8c", 0.2384, 0.513, 0.8745]], "relaxed_in": "r²SCAN+rVV10", "starting_structure": "a measured one from the Crystallography Open Database"}, "notes_on_the_results": {"notes": ["Band gap in HLE17, by VASP, on the structure that r²SCAN+rVV10 gave: 1.42 eV, direct, at Γ.", "Band gap in r²SCAN+rVV10 itself, by our DFT code in the ground state: 1.26 eV, direct, at Γ."]}, "run_times": {"this_calculation": ["VASP, HLE17 ground state and band-edge search (64 atoms, 8 k-points): 54 min on 60 vCPUs (AMD EPYC)."]}}